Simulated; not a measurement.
{"material": "amorphous B₅₄H₄₆ at 1.792 g/cm³", "family": "covalent amorphous films", "design": {"base": "B", "second": "H", "second_percent": 46, "third": null, "third_percent": 0, "fourth": null, "fourth_percent": 0, "packing": 99}, "nominal_atomic_percent": {"B": 54.0, "H": 46.0}, "method": "One cell of this glass, which learned potentials quenched from the melt and DFT then relaxed. One cell's values scatter about the glass's. Springs hindered gas molecules from forming while it was hot, and where there is Si they also hinder any O from bonding to C or H. The density is an input. So fast a quench leaves far more dangling bonds than a real film has, and the composition may really crystallise or unmix. VASP then calculated the cells in r²SCAN+rVV10 at one k-point, without spin. A cell counts as relaxed if no force is over 0.15 eV/Å. A learned potential proposes how the ions follow a strain or a field, and directions in which it slides are pinned. That can leave one cell's modulus a fifth too high. The moduli are Voigt's averages, an upper bound. Neighbours are counted within 0.4 Å of the sum of their covalent radii but not across four-membered rings, and their means are over the atoms other than hydrogen. The mean bond length averages each kind of bond's median, and leaves out bonds to hydrogen. The formation energy is from the elements' crystals and molecules, whose runs had their own cutoff and k-meshes, with no correction. The electrons' responses are plain r²SCAN's. The spectrum is of independent electrons on a finer mesh, with the empty bands raised by HSE06's shift. The index is at 633 nm, from ε∞ in a finite field, with that spectrum's dispersion. A defect's absorption can pull a cell's index below √ε∞.", "check_against_measurements": {"summary": "Against measurements on deposited films, at their measured densities, this method's mean error, and its root-mean-square error in a change, were: Young's modulus 15% high and 31% (9 cases, and 4 with no value); index 31% high and 76% (10 cases, and 7 with no value); dielectric constant κ 4% low and 23% (13 cases, and 1 with no value). Over amorphous materials of all sorts, they were 1% high and 2% for 50 bond lengths, and 1% high and 13% for 53 coordination numbers. The index did no better than predicting no change. No formation energy or thermal conductivity was compared.", "properties": {"Young's modulus": {"bar": "missed, with an error in a change of 31%, against a bar of 22% and 143% for predicting no change", "least_change_taken_as_resolved": "37%"}, "dielectric constant κ": {"bar": "missed, with an error in a change of 23%, against a bar of 15% and 40% for predicting no change", "least_change_taken_as_resolved": "27%"}, "mean bond length": {"bar": "missed, with an error in a change of 2.7% among films, against a bar of 2% and 22% for predicting no change", "least_change_taken_as_resolved": "4%"}, "mean coordination number": {"bar": "missed, with an error in a change of 13% (15% among films), against a bar of 10% and 69% for predicting no change", "least_change_taken_as_resolved": "17%"}}, "failed": {"refractive index": "an error in a change of 76%, against a bar of 3.5% and 18% for predicting no change"}}, "atoms_in_the_cell": {"B": 80, "H": 68}, "density_g_per_cm3": 1.792, "youngs_modulus_gpa": 158.01, "mean_coordination": 6.25, "mean_bond_length_angstrom": 1.754, "formation_energy_ev_per_atom": 0.074, "pressure_gpa": 16.917, "bulk_modulus_gpa": 116.967, "shear_modulus_gpa": 61.972, "failures": [], "structure_from_the_learned_potential": {"cubic_cell_side_angstrom": 9.528, "positions_angstrom": {"B": [[2.742, 6.489, 9.304], [4.512, 3.121, 1.006], [3.876, 0.543, 2.778], [1.89, 5.887, 1.064], [8.144, 4.73, 7.671], [1.337, 1.136, 4.343], [1.335, 8.844, 4.592], [2.405, 7.739, 3.56], [0.878, 1.893, 5.863], [6.946, 0.534, 8.121], [7.169, 5.127, 3.734], [8.09, 3.907, 3.026], [1.675, 3.06, 1.404], [9.23, 3.072, 5.556], [0.892, 0.737, 7.078], [8.857, 5.84, 6.56], [4.136, 9.376, 5.616], [8.564, 0.494, 8.793], [8.232, 2.671, 4.183], [3.385, 4.305, 7.485], [7.105, 1.581, 9.427], [7.168, 5.65, 6.563], [6.814, 4.019, 6.87], [6.227, 8.871, 1.783], [8.003, 6.029, 5.041], [5.157, 7.365, 4.023], [2.624, 2.947, 8.152], [8.39, 0.101, 2.052], [7.146, 7.372, 9.128], [7.835, 8.616, 8.011], [6.764, 3.513, 4.033], [0.973, 4.503, 0.976], [2.949, 2.456, 0.336], [4.543, 7.624, 5.578], [6.191, 8.586, 8.328], [8.293, 3.181, 6.995], [2.359, 4.607, 2.132], [4.786, 0.696, 4.19], [0.001, 4.314, 6.743], [5.635, 8.134, 0.289], [2.374, 2.353, 5.243], [2.853, 8.202, 5.253], [3.185, 3.087, 2.019], [3.609, 5.75, 1.095], [4.085, 5.482, 8.63], [2.375, 1.776, 6.994], [8.447, 1.352, 0.877], [8.985, 8.185, 9.295], [4.174, 3.466, 8.85], [9.206, 8.232, 1.503], [2.281, 0.157, 7.706], [9.5, 3.786, 3.975], [5.884, 0.325, 0.126], [3.885, 1.638, 5.669], [8.233, 7.005, 0.943], [6.619, 7.276, 1.289], [3.794, 0.658, 7.088], [3.124, 1.447, 3.99], [1.311, 3.306, 9.241], [2.198, 0.128, 3.142], [1.478, 8.65, 6.444], [3.567, 6.771, 4.468], [9.522, 0.094, 0.658], [7.737, 8.004, 2.29], [4.175, 4.417, 2.037], [4.889, 4.683, 0.495], [6.435, 4.672, 5.289], [3.249, 8.633, 2.269], [5.571, 8.807, 4.833], [8.847, 5.333, 3.658], [0.146, 5.102, 5.179], [0.31, 0.3, 5.569], [1.684, 4.287, 7.847], [2.54, 5.724, 7.828], [6.918, 0.938, 1.496], [3.24, 8.574, 6.911], [3.97, 7.309, 2.894], [7.26, 2.887, 5.608], [5.029, 8.782, 2.979], [1.273, 5.479, 9.039]], "H": [[0.378, 8.25, 4.232], [3.19, 2.562, 3.168], [5.46, 8.267, 7.493], [1.353, 6.75, 1.614], [4.709, 2.457, 5.839], [8.556, 5.888, 0.988], [6.521, 5.602, 2.906], [0.976, 2.306, 1.951], [0.335, 7.745, 8.658], [0.65, 1.62, 3.53], [1.581, 6.963, 3.274], [6.492, 1.673, 2.298], [8.259, 1.544, 3.918], [0.895, 7.716, 6.829], [9.417, 6.121, 3.01], [0.342, 2.692, 9.0], [8.913, 2.37, 1.162], [7.766, 7.759, 3.429], [3.889, 4.241, 6.428], [8.684, 0.436, 3.127], [6.063, 6.667, 3.915], [6.097, 6.325, 1.701], [4.59, 0.961, 7.873], [1.118, 0.395, 0.579], [3.03, 8.592, 1.122], [6.041, 4.9, 0.425], [9.515, 0.926, 7.966], [7.945, 3.724, 1.879], [2.439, 3.504, 4.994], [3.65, 7.816, 7.678], [6.627, 1.067, 7.133], [6.697, 1.867, 5.791], [0.268, 6.0, 8.801], [6.866, 2.701, 9.2], [9.379, 6.798, 6.941], [7.912, 7.2, 4.893], [7.068, 6.328, 8.616], [2.662, 7.65, 9.248], [5.424, 2.466, 1.266], [9.392, 4.584, 1.305], [5.039, 2.845, 8.351], [1.243, 5.552, 5.099], [2.341, 6.378, 6.887], [4.805, 0.786, 0.127], [8.193, 8.31, 6.941], [5.89, 3.661, 7.47], [4.159, 1.167, 1.853], [2.23, 9.472, 8.855], [8.684, 0.121, 5.426], [6.697, 8.978, 5.15], [8.448, 2.313, 7.729], [1.496, 0.346, 2.23], [5.269, 4.893, 5.262], [5.801, 3.039, 3.585], [2.984, 1.283, 0.271], [4.992, 6.057, 8.157], [1.234, 4.022, 6.719], [8.142, 4.795, 8.843], [3.294, 5.657, 4.743], [4.535, 7.777, 0.175], [4.183, 6.65, 1.831], [5.675, 1.451, 4.091], [4.727, 4.672, 3.033], [0.635, 7.911, 2.063], [1.0, 3.503, 3.549], [4.93, 6.942, 6.441], [6.445, 6.513, 6.846], [2.135, 4.935, 3.236]]}}, "structure_relaxed_by_dft": {"cubic_cell_side_angstrom": 9.528, "positions_angstrom": {"B": [[2.679, 6.526, 9.3], [4.568, 3.106, 1.016], [3.841, 0.563, 2.817], [1.831, 5.854, 1.039], [8.172, 4.824, 7.669], [1.36, 1.206, 4.344], [1.417, 8.941, 4.485], [2.231, 7.556, 3.602], [0.856, 1.879, 5.854], [6.928, 0.495, 8.118], [7.228, 5.143, 3.767], [8.038, 3.822, 3.024], [1.694, 2.998, 1.401], [9.175, 3.053, 5.589], [0.902, 0.64, 7.051], [8.949, 5.858, 6.499], [4.467, 9.506, 5.784], [8.571, 0.416, 8.772], [8.117, 2.608, 4.236], [3.413, 4.289, 7.552], [7.089, 1.587, 9.435], [7.255, 5.774, 6.459], [6.795, 4.182, 6.895], [6.02, 8.872, 1.759], [8.194, 6.096, 4.957], [5.029, 7.323, 4.047], [2.68, 2.904, 8.164], [8.669, 0.215, 2.027], [7.113, 7.348, 9.117], [7.826, 8.56, 8.002], [6.694, 3.557, 4.068], [0.973, 4.417, 0.856], [3.002, 2.361, 0.357], [4.416, 7.559, 5.629], [6.177, 8.561, 8.34], [8.227, 3.232, 7.048], [2.338, 4.56, 2.109], [4.813, 0.723, 4.233], [0.005, 4.292, 6.763], [5.535, 8.111, 0.282], [2.369, 2.361, 5.288], [2.59, 7.888, 5.313], [3.222, 3.081, 2.036], [3.571, 5.736, 1.047], [4.066, 5.55, 8.643], [2.428, 1.757, 6.976], [8.506, 1.364, 0.816], [9.02, 8.189, 9.262], [4.236, 3.378, 8.86], [9.247, 8.264, 1.486], [2.324, 0.116, 7.661], [9.465, 3.65, 3.964], [5.88, 0.294, 0.148], [3.918, 1.701, 5.654], [8.215, 7.072, 0.966], [6.572, 7.3, 1.294], [3.807, 0.667, 7.107], [3.194, 1.651, 3.933], [1.402, 3.053, 9.257], [2.18, 0.322, 3.153], [1.491, 8.679, 6.333], [3.467, 6.659, 4.454], [0.094, 0.125, 0.601], [7.673, 8.298, 2.229], [4.189, 4.448, 2.028], [4.898, 4.666, 0.475], [6.384, 4.721, 5.302], [3.147, 8.673, 2.295], [5.549, 8.722, 4.792], [8.902, 5.228, 3.615], [0.21, 4.995, 5.156], [0.28, 0.271, 5.522], [1.658, 4.232, 7.999], [2.527, 5.695, 7.857], [7.014, 0.765, 1.584], [3.321, 8.549, 6.767], [3.771, 7.271, 2.898], [7.159, 2.97, 5.673], [4.928, 8.783, 3.025], [1.237, 5.556, 9.028]], "H": [[0.393, 8.47, 4.094], [3.416, 2.786, 3.322], [5.413, 8.261, 7.523], [1.288, 6.657, 1.645], [4.72, 2.548, 5.822], [8.482, 5.941, 1.119], [6.641, 5.695, 2.938], [0.963, 2.27, 1.944], [0.405, 7.802, 8.633], [0.585, 1.647, 3.58], [1.357, 6.828, 3.349], [6.632, 1.508, 2.416], [8.05, 1.457, 4.072], [0.945, 7.605, 6.467], [9.47, 5.924, 2.86], [0.482, 2.392, 8.986], [8.822, 2.488, 0.897], [7.602, 8.104, 3.395], [3.874, 4.224, 6.47], [8.977, 0.616, 3.066], [5.911, 6.591, 3.876], [6.053, 6.353, 1.724], [4.587, 0.868, 7.961], [1.217, 0.407, 0.436], [2.981, 8.655, 1.133], [6.043, 4.932, 0.362], [9.476, 0.872, 7.898], [7.854, 3.648, 1.876], [2.386, 3.53, 5.093], [3.599, 7.803, 7.617], [6.609, 1.192, 7.221], [6.593, 1.939, 5.871], [0.227, 6.059, 8.787], [6.819, 2.713, 9.262], [9.511, 6.785, 6.95], [8.25, 7.269, 4.751], [6.987, 6.308, 8.622], [2.647, 7.695, 9.276], [5.499, 2.458, 1.306], [9.366, 4.423, 1.135], [5.087, 2.746, 8.345], [1.344, 5.336, 5.065], [2.34, 6.27, 6.853], [4.846, 0.852, 0.152], [8.19, 8.283, 6.92], [5.869, 3.987, 7.558], [4.177, 1.154, 1.885], [2.284, 9.371, 8.799], [8.655, 0.069, 5.398], [6.693, 8.821, 5.103], [8.387, 2.376, 7.811], [1.445, 0.341, 2.226], [5.225, 4.98, 5.272], [5.706, 3.126, 3.6], [3.079, 1.188, 0.336], [4.953, 6.16, 8.163], [1.222, 3.976, 6.844], [8.206, 4.906, 8.84], [3.307, 5.515, 4.691], [4.442, 7.756, 0.137], [4.11, 6.698, 1.802], [5.739, 1.427, 4.135], [4.744, 4.77, 3.01], [0.607, 7.884, 2.12], [0.99, 3.374, 3.56], [4.839, 6.806, 6.415], [6.614, 6.715, 6.721], [2.052, 4.88, 3.201]]}}, "run_times": ["melt and quenches on learned NEPs in LAMMPS, and an anneal on PET-MAD-S 1.6, 6 runs (148 atoms): 7,184 to 10,083 s each on 4 vCPUs (AMD EPYC).", "r²SCAN+rVV10 relaxation in VASP, 3 runs (148 atoms): 406 to 1,175 s each on 16 vCPUs (AMD EPYC, Intel Xeon).", "a step, with no result, 2 runs: 46 to 1,347 s each on 16 vCPUs (AMD EPYC, Intel Xeon).", "r²SCAN+rVV10 elastic constants in VASP, 3 runs (148 atoms): 783 to 844 s each on 16 vCPUs (AMD EPYC, Intel Xeon).", "HSE06 levels in VASP, 2 runs (148 atoms): 53 to 196 s each on 16 vCPUs (AMD EPYC).", "r²SCAN optical spectrum in VASP, 2 runs (148 atoms): 204 to 227 s each on 16 vCPUs (AMD EPYC)."]}